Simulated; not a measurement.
{"material": "amorphous Zr₅₄La₃₈Ba₈ oxide", "nominal_atomic_percent": {"Ba": 2.93, "La": 13.92, "O": 63.37, "Zr": 19.78}, "how_its_cells_were_made": "The learned potential PET-MAD-S 1.6 cooled 6 melts of about 101 atoms (starting temperature 3800 to 4300 K) at 84 to 96 K/ps, with its pressure corrected to DFT's, to 45% of their starting temperature, and then to 300 K in a few ps. VASP, in r²SCAN+rVV10 without spin, then relaxed each glass's atoms and volume at 0 K. Springs kept the hot anions from pairing. So fast a quench leaves more disorder than a real glass has, and the composition may really crystallise or unmix.", "cell": "Number 3 of 6. One cell's values scatter about the glass's.", "atoms_in_the_cell": {"Ba": 3, "La": 14, "O": 64, "Zr": 20}, "structure": {"method": "A learned potential's quench, last relaxed in r²SCAN+rVV10 by our DFT code.", "cubic_cell_side_angstrom": 11.498, "positions_angstrom": {"Ba": [[10.6, 2.27, 6.46], [9.61, 5.86, 3.78], [3.74, 2.88, 6.71]], "La": [[5.01, 9.93, 3.25], [7.42, 5.54, 0.41], [4.15, 6.27, 8.77], [11.08, 6.09, 0.39], [4.67, 0.89, 9.71], [1.56, 1.82, 0.73], [7.0, 6.69, 6.35], [8.0, 0.25, 7.94], [4.91, 5.59, 3.31], [8.17, 11.18, 4.4], [1.79, 7.67, 2.85], [0.45, 5.79, 6.87], [1.54, 4.03, 3.72], [7.42, 0.49, 0.73]], "O": [[9.26, 10.4, 6.38], [6.06, 7.24, 1.63], [8.11, 1.63, 5.68], [3.35, 11.34, 7.77], [0.9, 7.95, 5.28], [9.14, 1.94, 0.02], [0.72, 11.07, 6.31], [5.15, 1.76, 0.58], [2.64, 3.36, 10.87], [1.83, 2.0, 5.13], [2.46, 8.08, 10.82], [3.72, 0.54, 3.47], [8.77, 9.76, 9.41], [1.01, 11.37, 2.98], [3.15, 9.87, 5.26], [5.82, 4.1, 1.66], [2.89, 0.07, 11.16], [10.91, 7.93, 7.9], [9.5, 0.63, 2.52], [2.38, 4.68, 7.9], [6.98, 5.46, 4.35], [4.72, 8.01, 6.82], [0.99, 5.95, 9.83], [5.54, 5.02, 7.51], [1.08, 9.98, 9.61], [11.0, 3.95, 8.37], [5.34, 3.14, 4.4], [4.87, 5.72, 10.99], [4.98, 8.22, 10.05], [2.71, 5.79, 5.04], [10.75, 0.2, 8.87], [7.53, 4.08, 10.16], [8.66, 2.43, 8.57], [6.8, 0.04, 10.12], [8.72, 3.34, 3.47], [9.11, 7.05, 1.6], [6.01, 1.79, 7.74], [3.25, 3.16, 2.06], [5.01, 3.23, 9.67], [9.56, 5.73, 9.98], [9.31, 7.41, 5.79], [1.62, 1.93, 8.49], [3.33, 6.35, 1.66], [7.32, 9.37, 3.15], [0.55, 8.96, 1.45], [6.04, 10.22, 8.22], [7.87, 4.31, 6.64], [5.96, 10.62, 5.4], [7.82, 7.79, 10.9], [6.32, 9.73, 0.5], [0.14, 2.73, 2.36], [6.44, 0.71, 2.86], [11.35, 4.43, 5.25], [2.24, 7.51, 7.7], [3.41, 9.2, 1.5], [4.19, 7.78, 4.02], [11.47, 3.34, 10.96], [0.2, 11.27, 0.32], [10.81, 8.26, 10.51], [0.48, 5.85, 2.53], [9.26, 10.08, 0.74], [7.43, 7.62, 8.37], [9.45, 4.41, 0.89], [10.29, 9.6, 3.9]], "Zr": [[10.49, 10.37, 10.36], [4.72, 10.1, 6.79], [1.26, 0.01, 8.18], [2.97, 7.73, 5.69], [9.57, 3.49, 10.06], [9.19, 7.56, 9.26], [4.49, 3.76, 0.09], [6.67, 9.3, 9.97], [7.87, 8.59, 1.42], [10.81, 10.53, 2.2], [6.78, 3.52, 8.37], [1.06, 7.88, 9.31], [2.01, 0.11, 4.64], [4.89, 2.01, 2.7], [10.53, 8.95, 5.89], [1.27, 3.8, 9.38], [7.34, 3.37, 4.94], [4.42, 7.59, 0.46], [1.98, 9.89, 0.18], [9.76, 2.66, 1.88]]}}, "density": {"method": "The volume that VASP's r²SCAN+rVV10 gave after the learned potential's quench.", "known_error": "It was 4% from the measured density (root mean square) in 45 oxide glasses and dense films.", "g_per_cm3": 5.69}, "thermal_conductivity": {"method": "Calculated by the harmonic theory of Allen and Feldman, in r²SCAN+rVV10 without spin, by our plane-wave PAW DFT code. That relaxed the cell's atoms again at its volume, to 0.003 eV/Å, and found its force constants by perturbation theory, at 500 eV and Γ. They were interpolated to 4×4×4 wavevectors, with the long-ranged forces of the Born charges. A mode's diffusivity sums its couplings to the others by the heat flux, and we gave that sum's delta function a Gaussian's standard deviation of 0.94 meV, which is four spacings of the lower half of the modes. The modes have Bose–Einstein statistics, and the structure is frozen at every temperature. Anharmonicity, the long free paths of sound waves, any electrons' heat and a film's interfaces are left out.", "known_error": "It usually reads low, and it failed its check on films. For about 55 bulk oxide glasses at room temperature, it gave a median 0.8 of the measured value, and 0.65 to 1.1 for eight in ten. About a quarter of those were measured as diffusivities, which we multiplied by our own heat capacities. For 19 oxide and nitride films the median was 0.8 too, but that range was 0.5 to 1.6, and it predicted the changes between one laboratory's films no better than assuming none. In–Zn and In–Ga–Zn oxides read 0.45 to 0.75, and no oxide of Hf or Zr could be checked. Other temperatures are nearly unchecked, and the cold values can be much lower still, as Si₃N₄'s was at 100 K.", "at_300_k_w_per_m_k": 0.795, "along_x_y_and_z_at_300_k_w_per_m_k": [0.796, 0.769, 0.82], "by_temperature_w_per_m_k": {"100 K": 0.434, "150 K": 0.582, "200 K": 0.682, "250 K": 0.749, "300 K": 0.795, "400 K": 0.849, "500 K": 0.879, "600 K": 0.896}}, "dielectric_response": {"method": "Perturbation theory in r²SCAN+rVV10 by our DFT code, on a shifted 2×2×2 mesh, with the ions' part from the harmonic modes at Γ. One soft mode can dominate that part in a cell.", "known_error": "These weren't themselves checked against measurements. In 356 oxide cells both constants were a median 2% above those of a method in VASP, whose static constant erred by about 25% against measured oxides. That one was 1.6 to 1.8 times too high for five of nine films with much La or Zr, and only 0.4 to 0.6 of the four highest measured constants, those of Nb₂O₅, SrTa₂O₆, LaLuO₃ and a bismuth borate.", "electronic_dielectric_constant": 4.3, "static_dielectric_constant": 22.7, "mean_born_charges_e": {"Ba": 2.77, "La": 4.19, "O": -2.6, "Zr": 4.97}}, "run_times": ["r²SCAN+rVV10 relaxation, perturbation theory with a field and Allen–Feldman sums in our DFT code (101 atoms): 645 s on 16 vCPUs (AMD EPYC)."]}